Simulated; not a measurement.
{"formula": "Ba6PtZn2", "space_group": "P2_1/c", "property": "magnetic ground state among collinear orders", "method": {"name": "r²SCAN", "program": "dft", "known_error": "On metals with no moment on V to Ni or in an f shell in our tests, it told rightly whether a magnet has a net moment or is an antiferromagnet in 4 of 7, gave moments to 7 of 18 that have no magnetic order, and made weak magnets' moments several times too large. Its competing phases and elements may have used any of our builds. Put on one zero, their energies agreed within 0.13 meV per atom in nine of ten, but about one magnetic run in fifty ended in another state."}, "notes": ["The moments are spins alone, and a site's is that within a sphere whose radius is about 0.4 of its atom's shortest bond.", "The values with spin–orbit coupling rest on a further run, with no atom moved and the spins started along c. All the others leave it out.", "The polarisation is averaged over about 0.1 eV.", "r²SCAN can give a metal moments that are too large, or that the real one lacks, and can choose the wrong order."], "caution": "Some of these results are doubtful; see the notes after them.", "structure": {"cell": {"a": 7.951, "b": 8.75, "c": 14.263, "beta": 123.55}, "sites": [["Ba", "4e", 0.1072, 0.0353, 0.2444], ["Ba", "4e", 0.2392, 0.6904, 0.0684], ["Ba", "4e", 0.3852, 0.1752, 0.0663], ["Pt", "2a", 0, 0, 0], ["Zn", "4e", 0.298, 0.1088, 0.7504]], "relaxed_in": "r²SCAN", "starting_structure": "a calculated one from the Alexandria database"}, "values": {"magnetic_order": "ferromagnetic", "kind_of_order_is_decided_in_this_method": false, "net_moment_μB_per_formula_unit": 0.07, "magnetisation_T": 0.002, "site_moments_μB": {"Zn": 0.08}, "spin_polarisation_at_fermi_level_percent": 12, "with_spin_orbit": {"net_spin_moment_μB_per_formula_unit": 0.14}, "without_it_on_the_same_k_points": {"net_spin_moment_μB_per_formula_unit": 0.14}, "list_of_orders": [{"order": "weak moments", "energy_meV_per_magnetic_atom": 0}, {"order": "no moments", "energy_meV_per_magnetic_atom": 46}]}, "ground_state": {"method": "r²SCAN", "program": "dft", "energy_above_hull_meV_per_atom": 50}, "notes_on_the_results": {"notes": ["By their coarse meshes of k-points, the list's energies can be several meV off.", "The magnetic order is undecided, since no order with opposed spins was tried. The values are for parallel spins.", "This is the lowest state found from two collinear starts. The list's distances and energies, per Zn, are from rougher runs with fewer k-points, on the structure relaxed from parallel spins. With the two compared states relaxed and with the full k-points, the best other state, which has no moments, lies 41 meV per Zn higher."]}}